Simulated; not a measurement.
{"formula": "CdAmTiSbO7", "space_group": "Imma", "property": "Mössbauer parameters", "of": {"nucleus": "121Sb"}, "method": {"name": "r²SCAN", "program": "dft", "known_error": "In our tests its isomer shifts missed 16 measured ones by 0.5 mm/s on average, and its quadrupole couplings missed 83 measured ones of various elements, three of them Sb's, by 10% in the median."}, "notes": ["The parameters are for atoms at rest. Velocities are for the γ ray of 37.13 keV. The coupling is eQVzz, for the ground level's tabulated quadrupole moment Q of −543 mb (Stone, IAEA, INDC(NDS)-0833, 2021).", "The hyperfine field rests on the calculated magnetic order, leaves out its orbital and dipolar parts, and isn't given as a value. At Sb in Pd₂MnSb it was 15% too large (Phys. Rev. C 13, OSTI 7362589).", "The isomer shift is against InSb, from the density at the nucleus by a straight line that is fitted to the measured shifts of 16 sites. In our tests that line put InSb itself at +0.47 mm/s, and not at zero. How well it ranks similar crystals hasn't been tested.", "Spin–orbit coupling is left out, which can move the gradients at and beside Am and Sb. In our tests it moved some heavy elements' by next to nothing, and Bi's in Bi₂Se₃ by over half.", "The gradients are those of the magnetic state, whose order, uneven filling of the orbitals or slight distortion can give a site a gradient or an asymmetry that the structure's symmetry forbids.", "The remaining notes are on the crystal's structure and ground state.", "Nearly all the compounds of Am from which the hull is built are copies of like elements' compounds, so a missing competing phase is likelier than usual.", "A partly filled 5f shell has several states in r²SCAN, and a calculation can end in one that is up to 0.1 eV per atom above the lowest, with another gap and another ranking of the magnetic orders. In our tests against measurement, r²SCAN bound trivalent americium too weakly, by about 0.8 eV for each Am atom, and tetravalent by 0.4. So it can make americium divalent where it really isn't.", "The ground state's moments on americium are the spins alone, without the orbital moments that spin–orbit coupling brings. In trivalent americium, the usual kind, the orbital moment cancels the spin, so americium may really have no moment.", "r²SCAN puts the filled 5f levels of americium too high and the empty ones too low, so the real gap may be much wider than r²SCAN's, as it was by 1.5 to 2 eV in our tests of three dioxides.", "r²SCAN can choose the wrong magnetic order, or give one to a crystal that really has none."], "caution": "The crystal's structure or ground state is in some doubt; see the notes after the results.", "values": {"sites": {"Sb": {"isomer_shift_mm_per_s": 8.31, "quadrupole_coupling_mm_per_s": -3.1, "Vzz_1e21_V_per_m2": 7.08, "asymmetry": 0.46, "Vzz_axis": "towards a neighbouring O", "contact_hyperfine_field_T": null}}}, "structure": {"cell": {"a": 7.22, "b": 7.392, "c": 10.224}, "sites": [["Cd", "4c", 0.25, 0.25, 0.25], ["Am", "4a", 0, 0, 0], ["Ti", "4d", 0.25, 0.25, 0.75], ["Sb", "4b", 0, 0, 0.5], ["O", "4e", 0, 0.25, 0.1296], ["O", "4e", 0, 0.25, 0.423], ["O", "4e", 0, 0.25, 0.8237], ["O", "16j", 0.1998, 0.056, 0.6237]], "relaxed_in": "r²SCAN", "starting_structure": "a guess, made by putting other elements into another crystal's structure, with its cell estimated from like compounds, by learned potentials and a fit to DFT's volumes"}, "ground_state": {"method": "r²SCAN", "program": "dft", "energy_above_hull_meV_per_atom": 0, "magnetic_order": "ferromagnetic", "kind_of_order_is_decided_in_this_method": false}, "notes_on_the_results": {"notes": ["At Sb the calculation gives a contact hyperfine field of +9.9 T, counted as positive along the crystal's net spin moment.", "By Löwdin's projections, Sb's valence shell holds 0.96 s and 1.77 p electrons, of which the p orbital along the axis of Vzz holds 0.59 electrons, and the two across it 0.59 each on average. These counts move charge from anions to cations, so they compare only between sites with like neighbours, and to about 0.03 electron. In our tests an imbalance of under 0.2 electron followed the gradient poorly. In a few test crystals an s electron was worth about −19 mm/s of shift, and a p electron +1.", "The remaining notes are on the crystal's structure and ground state.", "The magnetic order is undecided, since the lowest states are too close to rank with confidence.", "The gap depends on the order: in r²SCAN and on the same k-points, another state, with opposed spins and no net moment, has a gap that is 0.07 eV wider."]}, "run_times": {"this_property": ["r²SCAN single point with electric field gradients (22 atoms, 192 k-points, spin-polarised): 52 s on 16 vCPUs (Intel Xeon).", "r²SCAN single point (22 atoms, 192 k-points, spin-polarised): 66 s on 16 vCPUs (Intel Xeon).", "Together these used 31 vCPU-minutes."]}}